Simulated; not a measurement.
{"material": "amorphous Zn₄₂Zr₃₀In₂₈ oxide", "nominal_atomic_percent": {"In": 11.48, "O": 59.02, "Zn": 17.21, "Zr": 12.3}, "how_its_cells_were_made": "The learned potential PET-MAD-S 1.6 cooled 6 melts of about 102 atoms (starting temperature 3300 to 4000 K) at 74 to 250 K/ps, with its pressure corrected to DFT's, to 45% of their starting temperature, and then to 300 K in a few ps. VASP, in r²SCAN+rVV10 without spin, then relaxed each glass's atoms and volume at 0 K. Springs kept the hot anions from pairing. So fast a quench leaves more disorder than a real glass has, and the composition may really crystallise or unmix.", "cell": "Number 4 of 6. One cell's values scatter about the glass's.", "atoms_in_the_cell": {"In": 12, "O": 60, "Zn": 18, "Zr": 12}, "structure": {"method": "A learned potential's quench, last relaxed in r²SCAN+rVV10 by our DFT code.", "cubic_cell_side_angstrom": 10.88, "positions_angstrom": {"In": [[6.41, 10.46, 5.72], [1.14, 1.19, 0.16], [9.96, 9.07, 5.75], [1.02, 9.75, 2.48], [9.06, 3.17, 9.43], [7.52, 7.55, 3.96], [9.16, 1.96, 1.74], [9.4, 0.42, 8.29], [1.64, 1.25, 4.97], [1.6, 9.8, 8.02], [7.82, 8.3, 8.68], [6.25, 1.7, 0.1]], "O": [[2.23, 2.03, 9.33], [4.73, 5.07, 7.06], [10.19, 2.3, 7.7], [5.32, 8.03, 1.92], [4.18, 7.42, 8.25], [2.39, 10.79, 1.29], [6.32, 5.67, 10.68], [9.17, 7.93, 10.14], [7.48, 0.58, 1.42], [1.86, 5.58, 7.74], [7.84, 1.32, 9.35], [5.12, 1.09, 6.87], [10.59, 0.32, 5.67], [1.16, 5.76, 10.65], [6.42, 9.05, 10.1], [0.92, 5.1, 2.47], [7.83, 3.23, 0.3], [8.58, 3.77, 2.84], [0.14, 2.74, 4.39], [3.81, 5.57, 1.76], [8.08, 8.68, 2.19], [8.52, 1.19, 3.74], [0.93, 5.52, 5.3], [8.03, 9.34, 4.92], [6.99, 5.91, 5.62], [5.53, 2.86, 1.87], [1.08, 8.58, 6.33], [10.4, 8.97, 3.68], [6.51, 5.69, 2.9], [9.2, 6.3, 3.74], [10.61, 0.46, 1.73], [3.44, 10.23, 9.1], [3.49, 7.0, 5.53], [5.18, 2.69, 9.46], [9.61, 5.06, 8.78], [3.84, 5.05, 9.79], [3.34, 2.01, 3.76], [6.15, 2.81, 4.7], [3.91, 4.8, 4.2], [9.24, 9.43, 7.69], [9.54, 7.0, 6.65], [3.27, 7.81, 0.04], [5.59, 7.87, 4.63], [5.57, 10.82, 3.81], [7.9, 0.97, 6.55], [2.62, 3.0, 6.25], [0.43, 8.22, 1.16], [6.9, 6.44, 8.11], [0.24, 10.74, 9.53], [2.1, 0.6, 6.97], [7.3, 3.78, 8.06], [10.51, 2.76, 0.14], [9.28, 5.85, 0.98], [8.91, 4.03, 5.57], [2.44, 2.97, 1.05], [2.55, 7.78, 3.07], [4.99, 0.01, 0.89], [6.17, 8.96, 7.2], [1.07, 8.02, 8.96], [2.34, 10.35, 4.07]], "Zn": [[10.19, 6.29, 10.17], [1.82, 6.77, 1.48], [9.77, 7.48, 2.12], [4.84, 6.71, 0.48], [4.95, 9.13, 8.78], [10.75, 8.97, 10.33], [3.83, 0.21, 2.85], [6.51, 1.48, 3.16], [8.91, 10.21, 3.22], [6.64, 1.93, 7.79], [1.26, 2.34, 7.69], [3.34, 3.29, 10.21], [2.29, 8.53, 4.88], [3.68, 1.09, 8.2], [4.42, 2.27, 5.45], [3.5, 9.73, 0.15], [0.8, 4.17, 0.79], [0.53, 6.79, 7.04]], "Zr": [[7.59, 5.01, 1.25], [9.38, 1.87, 5.45], [7.22, 4.37, 4.32], [2.8, 5.01, 6.03], [4.26, 6.8, 3.41], [6.48, 9.49, 1.17], [5.66, 4.81, 8.88], [8.49, 5.41, 7.12], [2.56, 6.64, 9.35], [5.35, 7.07, 6.55], [3.77, 3.61, 2.47], [10.58, 4.78, 3.96]]}}, "density": {"method": "The volume that VASP's r²SCAN+rVV10 gave after the learned potential's quench.", "known_error": "It was 4% from the measured density (root mean square) in 45 oxide glasses and dense films.", "g_per_cm3": 5.94}, "thermal_conductivity": {"method": "Calculated by the harmonic theory of Allen and Feldman, in r²SCAN+rVV10 without spin, by our plane-wave PAW DFT code. That relaxed the cell's atoms again at its volume, to 0.003 eV/Å, and found its force constants by perturbation theory, at 500 eV and Γ. They were interpolated to 4×4×4 wavevectors, with the long-ranged forces of the Born charges. A mode's diffusivity sums its couplings to the others by the heat flux, and we gave that sum's delta function a Gaussian's standard deviation of 0.96 meV, which is four spacings of the lower half of the modes. The modes have Bose–Einstein statistics, and the structure is frozen at every temperature. Anharmonicity, the long free paths of sound waves, any electrons' heat and a film's interfaces are left out.", "known_error": "It usually reads low, and it failed its check on films. For about 55 bulk oxide glasses at room temperature, it gave a median 0.8 of the measured value, and 0.65 to 1.1 for eight in ten. About a quarter of those were measured as diffusivities, which we multiplied by our own heat capacities. For 19 oxide and nitride films the median was 0.8 too, but that range was 0.5 to 1.6, and it predicted the changes between one laboratory's films no better than assuming none. In–Zn and In–Ga–Zn oxides read 0.45 to 0.75, and no oxide of Hf or Zr could be checked. Other temperatures are nearly unchecked, and the cold values can be much lower still, as Si₃N₄'s was at 100 K.", "at_300_k_w_per_m_k": 0.88, "along_x_y_and_z_at_300_k_w_per_m_k": [0.902, 0.842, 0.897], "by_temperature_w_per_m_k": {"100 K": 0.483, "150 K": 0.643, "200 K": 0.753, "250 K": 0.828, "300 K": 0.88, "400 K": 0.943, "500 K": 0.977, "600 K": 0.997}}, "dielectric_response": {"method": "Perturbation theory in r²SCAN+rVV10 by our DFT code, on a shifted 2×2×2 mesh, with the ions' part from the harmonic modes at Γ. One soft mode can dominate that part in a cell.", "known_error": "These weren't themselves checked against measurements. In 356 oxide cells both constants were a median 2% above those of a method in VASP, whose static constant erred by about 25% against measured oxides. That one was 1.6 to 1.8 times too high for five of nine films with much La or Zr, and only 0.4 to 0.6 of the four highest measured constants, those of Nb₂O₅, SrTa₂O₆, LaLuO₃ and a bismuth borate.", "electronic_dielectric_constant": 4.35, "static_dielectric_constant": 17.9, "mean_born_charges_e": {"In": 3.33, "O": -2.32, "Zn": 2.19, "Zr": 4.97}}, "notes_on_the_results": {"remarks": ["1 of the 6 melts showed Bragg peaks at first, and ended amorphous only when cooled again, faster."]}, "run_times": ["r²SCAN+rVV10 relaxation, perturbation theory with a field and Allen–Feldman sums in our DFT code (102 atoms): 698 s on 16 vCPUs (AMD EPYC)."]}